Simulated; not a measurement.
{"formula": "MgCd3Te4", "space_group": "P-43m", "property": "point defect", "of": {"defect": "Cd on Te's site"}, "method": {"name": "r²SCAN+rVV10 supercell at one k-point, searched from several starting structures in PBEsol, corrected for its size, and set against HSE06's band edges", "program": "VASP 6.6.1, with our DFT code for the band edges and the permittivity, and pydefect 0.10.1 for the correction", "known_error": "This sort of defect wasn't checked systematically, but donors' levels deeper than 0.1 eV were 0.4 eV from measured ones on average, and anion vacancies' 0.6 eV; formation energies were 0.5 eV off for Schottky and Frenkel pairs, nearly all in halides, and a like calculation of neutral oxygen vacancies was 0.8 eV off."}, "notes": ["Charges from +2 to −4 were calculated, in a supercell of 48 atoms whose images lie 11.3 Å apart. There, at one mean-value k-point, away from Γ, VASP relaxed 19 defect structures with PBEsol, and then, with r²SCAN+rVV10, the best at each charge that the defect held. A relaxation stops, often at its first step in the second functional, once it is predicted to gain under 4 meV more in the first or 8 meV in the second, and that gain is counted. One that runs out of steps may have up to 50 meV left. The size correction (after Kumagai and Oba) uses a static permittivity of 9.5.", "The remaining notes are on the crystal's structure and ground state.", "The gap in r²SCAN+rVV10 is typically 20 to 30% too narrow, by our tests.", "With spin–orbit coupling a gap in r²SCAN+rVV10 is usually too narrow, so it needn't be nearer the real one than the gap without."], "caution": "Some of these results are doubtful; see the notes after them.", "values": {"host_band_gap_eV": 2.0, "stable_charges": [2, 0, -1], "further_charges_may_be_stable": true, "transition_levels": [{"charges": "+2/0", "above_valence_band_eV": 0.97, "below_conduction_band_eV": 1.03}, {"charges": "0/-1", "above_valence_band_eV": 1.93, "below_conduction_band_eV": 0.07}], "formation_energy_with_fermi_level_at_valence_band_top_eV": {"+2": 0.39, "+1": 1.4, "0": 2.33, "-1": 4.26, "-2": 6.42}, "formation_energy_with_fermi_level_in_mid_gap_eV": 2.33, "growth_for_these_energies": {"favours_the_defect": "most", "chemical_potentials_from_elements_at_0_K_eV": {"Cd": 0.0, "Te": -1.03}, "in_equilibrium_with": ["elemental Cd", "solid MgTe from the Materials Project"]}, "opposite_growth": {"chemical_potentials_from_elements_at_0_K_eV": {"Cd": -0.94, "Te": -0.09}, "in_equilibrium_with": ["solid CdTe from the Materials Project", "solid MgTe₂ from the Materials Project"], "adds_to_formation_energy_eV": 1.89}, "unpaired_electrons": {"+2": 0, "0": 0, "-1": 1}, "capture_of_a_carrier": {"charge_before": 1, "captures": "hole", "zero_phonon_line_eV": 1.0, "relaxation_energy_eV": 0.42, "mean_phonon_energy_meV": 12, "huang_rhys_factor": null, "classical_barrier_to_nonradiative_capture_eV": 0.21, "emission_peak_if_radiative_eV": 0.59, "emission_width_at_300_K_eV": 0.35}}, "structure": {"cell": {"a": 6.496}, "sites": [["Mg", "1a", 0, 0, 0], ["Cd", "3c", 0, 0.5, 0.5], ["Te", "4e", 0.2472, 0.2472, 0.2472]], "relaxed_in": "r²SCAN+rVV10", "starting_structure": "an ordered model of a disordered alloy, made by putting other elements into a structure from the Materials Project or the Crystallography Open Database and relaxing it with the learned potential PET-OMat"}, "ground_state": {"method": "r²SCAN+rVV10", "program": "our DFT code", "energy_above_hull_meV_per_atom": 2, "magnetic_order": "none"}, "repeats": [{"of": "the study of a defect", "report": ["Where the record gives no value, any figure that this repeat has for it isn't a value either.", "With r²SCAN+rVV10, our DFT code recomputed the charge states that are stable or nearly so, on VASP's structures, with its own PAW files and elemental energies. The conditions of growth, the permittivity and HSE06's shift of the band edges weren't recomputed. Our DFT code's orbitals weren't examined, so VASP's runs decide which states count, and which of them move with a band edge. VASP's values are in brackets. Counting from the valence-band top, it has (+2/0) at 0.99 eV (0.97 eV); (0/−1) at 1.94 eV (1.93 eV). The defect's formation energy in mid-gap is 2.38 eV (2.33 eV), and its emission peaks at 0.59 eV (0.59 eV). The band is 0.36 eV wide (0.35 eV) at 300 K, but that keeps the phonons' energy from VASP's forces. The light is that of the transition that was picked from VASP's levels, and its relaxation is 0.44 eV (0.42 eV).", "The repeat doesn't remove any doubt that the notes give."], "run_times": {"this_calculation": ["Our DFT code, r²SCAN+rVV10 single point, 5 runs (48 atoms, 1 k-point): from 15 s to 38 s (charged cell) on 4 vCPUs (AMD EPYC), summing to 2.7 min.", "Our DFT code, r²SCAN+rVV10 single point, 2 runs (48 atoms, 1 k-point, spin-polarised, charged cell): 21 to 23 s each on 16 vCPUs (AMD EPYC).", "pydefect, finite-size charge corrections, 5 runs: 2 to 3 s each on 4 vCPUs (AMD EPYC), summing to 13 s.", "Our DFT code, r²SCAN+rVV10 single point with band energies, 2 runs (8 atoms, 5×5×5 k-mesh): 7 s (bands at 4 k-points) and 10 s (bands at 26 k-points) on 4 vCPUs (AMD EPYC).", "Together these used 24 vCPU-minutes."]}}], "notes_on_the_results": {"notes": ["Aligned by the mean electrostatic potential, HSE06's valence-band top lies 0.23 eV below r²SCAN+rVV10's, and its conduction-band bottom 0.15 eV above r²SCAN+rVV10's, whose gap is 1.61 eV with the supercell's settings. These values leave out spin–orbit coupling, which narrows the ground state's gap by 0.26 eV. Unless it is said below, a deep level stays put while those edges move, so its depth changes by that edge's shift.", "The level (+2/0) takes more than one electron at once, but there the charge +1 lies 0.04 eV higher, so near that a negative U isn't shown.", "At a charge of −1, with one unpaired electron and 70% of the atoms' spin on three Cd and two Te, it has 3 Cd at 2.71 to 2.76 Å and 1 Mg at 2.96 Å, where Te had 1 Mg at 2.78 Å and 3 Cd at 2.82 Å, and lies 0.4 Å off the site, and one Cd atom has moved 1.2 Å off its site. At a charge of 0, it has 3 Cd at 2.69 to 2.82 Å and 1 Mg at 2.96 Å, where Te had 1 Mg at 2.78 Å and 3 Cd at 2.82 Å, and 2 Cd atoms have moved 0.8 to 1.0 Å off their sites. At a charge of +2, it has 2 Cd at 3.04 Å, 1 Mg at 3.17 Å and 3 Te at 3.60 to 3.64 Å, where Te had 1 Mg at 2.78 Å and 3 Cd at 2.82 Å, and lies 1.3 Å off the site.", "At a charge of −2 it or the atoms near it can rearrange, but the best such structure that was found misses being stable by 0.16 eV where it comes nearest: it has 3 Cd at 2.63 to 2.73 Å and 1 Mg at 2.85 Å, where Te had 1 Mg at 2.78 Å and 3 Cd at 2.82 Å, and lies 0.7 Å off the site, and 2 Cd atoms have moved 1.1 Å off their sites.", "These energies put the crystal 2 meV per atom above its competing phases of other formulas, which is within the functional's error, so it is taken as level with them, which narrows the chemical potentials' range or fixes them.", "At a charge of +1 the defect can capture a hole from the valence-band top, which frees 1.00 eV. The atoms then move, by 17.9 amu^½ Å in mass-weighted distance, and give 0.42 eV to phonons, so the emission peaks at 0.59 eV. Of that relaxation, 0.09 eV is the correction for the cell's size, mostly for the ions' polarisation beyond it. The motion and its forces are only those within the cell. By the forces that set off that motion, the phonons' mean energy is 12 meV, and so the Huang–Rhys factor is 34. That makes the band 0.17 eV wide at half its height in the cold, and 0.35 eV at 300 K. The two states' parabolas cross 0.21 eV up, which is the classical barrier to capture without light. Any error in HSE06's gap passes into these energies. This capture is at the level (+2/+1), 1.00 eV above the valence-band top and 0.99 eV below the conduction-band bottom. That isn't among the levels above, since the state at a charge of +1 misses being stable by 0.04 eV where it comes nearest. In that state, with one unpaired electron and 54% of the atoms' spin on three Cd, it has 3 Cd at 2.80 to 3.09 Å, where Te had 1 Mg at 2.78 Å and 3 Cd at 2.82 Å, and lies 0.3 Å off the site. Stiff modes rule the phonons' mean energy, and far softer ones the atoms' motion, so that Huang–Rhys factor can't be trusted. In our tests in GaN, this method's emission peaks were 0.15 to 0.9 eV too low.", "These further numbers aren't settled. At a charge of −1 the search for a trapped hole found one that is bound by 1.94 eV, but only 19% of it lies on its leading atom.", "With the Fermi level at the valence-band top, the formation energy is 9.39 eV at a charge of −3 and 12.74 eV at −4. By these runs those charges are never stable, and in a larger cell the defect may not keep them.", "The level (0/−1) lies inside r²SCAN's own conduction band, and would leave the gap if it moved with that edge to HSE06's. The level (0/−1) lies so near the conduction-band bottom that the charge −1 may not be stable. Only the nearest neighbours are listed, so longer bonds may be left out."]}, "run_times": {"this_property": ["Our DFT code, r²SCAN single point, 2 runs (8 atoms): 6 s (32 k-points) and 10 s (128 k-points) on 4 vCPUs (AMD EPYC).", "Our DFT code, r²SCAN single point with band energies, 3 runs (8 atoms): from 8 s (32 k-points, bands at 8 k-points) to 9 s (32 k-points, bands at 19 k-points) on 4 vCPUs (AMD EPYC), summing to 25 s.", "Our DFT code, HSE06 single point with band energies (8 atoms, 32 k-points, bands at 1 k-point): 18 s on 16 vCPUs (AMD EPYC).", "Our DFT code, r²SCAN DFPT Γ-point phonons, permittivity and Born charges with their ground state (8 atoms, 54 k-points, 54-point k-mesh for the density and further k-points of its own for the field's response): 40 s on 16 vCPUs (AMD EPYC).", "pydefect, finite-size charge corrections, 27 runs: 1 to 3 s each on 4 vCPUs, summing to 51 s.", "Its runs, timed or not, include those on the perfect crystal, and any on an element, but not those behind its hull of competing phases."]}}